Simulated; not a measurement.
{"material": "amorphous SiO₂/largely crystalline HfO₂ with an oxide layer of 50% Li and 50% Sc", "family": "dipole layers between amorphous silica and largely crystalline hafnia", "design": {"dopant": "Sc", "codopant": "Li", "share": 50}, "added_cations_1e14_per_cm2": {"Li": 3.63, "Sc": 3.63}, "method": "Learned potentials made this structure. NEP89 quenched the two films, and PET-MAD relaxed them, and then, with every mass set to 25 u, melted the middle of the stack at 5000 K, held it at 3200 K for 4.5 ps, cooled it to 1400 K in 9 ps and then to 100 K, and relaxed it. r²SCAN at 500 eV (PAW, Γ point, dipole correction) then relaxed it for up to 12 steps, towards 0.12 eV/Å. Atoms tagged 0 stayed where the potentials put them, and those tagged 2 moved as one body. The undoped stacks' and crystalline oxides' values were calculated beforehand in the DFT code, with the same PAW files. A threshold shift is the vacuum step of a blank, which is the same stack with a layer of HfO₂, less this stack's.", "check_against_measurements": "This method missed its check: for six elements, differences between mean shifts were 0.32 V off, where 0.25 was allowed and predicting no change gives 0.44. That supports a large change's direction, and not its size. The other quantities are unchecked. No measured shift was compared for Li. Measured with Sc alone, in other stacks: −0.05 V for a whole film of its oxide, with fixed charge taken out (Adachi et al., ECS Transactions 11(4), 157, 2007).", "limits": "There is no silicon channel, gate metal or fixed charge, and the layer was put at the interface by hand. The potentials have no explicit long-range electrostatics. PET-MAD's energies favour large dipoles more than r²SCAN's do, so it probably exaggerates differences between layers. The slab's free faces can set its gap. The melt's height is fixed by an assumed volume for each oxide, which the added thickness mostly repeats.", "note": "This is one small glass. Its step scatters from glass to glass by 0.6 to 1.2 V, depending on the layer, so only the mean of many is a prediction. A state's shares are as the DFT code divides it among the atoms, and another division would give other shares.", "zero_of_the_shifts": "The blank only adds HfO₂ to HfO₂, which should shift nothing, yet its vacuum step lies 0.26 ± 0.05 V from that of the stack with no layer, for an unknown cause. So the zero of these shifts is unsure by about that much, and those from the blank were mostly more negative than the measured ones.", "threshold_shift_of_all_cells_V": {"mean": -0.654, "standard_error": 0.082, "cells": 128, "mean_from_the_stack_with_no_layer": -0.389}, "r2SCAN": {"vacuum_step_hafnia_less_silica_eV": -0.457, "slab_gap_eV": 4.45, "highest_filled_state_shares": {"O": 0.95, "Si": 0.0, "Hf": 0.05, "Li": 0.0, "Sc": 0.0}, "lowest_empty_state_shares": {"O": 0.46, "Si": 0.05, "Hf": 0.33, "Li": 0.04, "Sc": 0.12}, "threshold_shift_V": -1.439, "largest_force_left_eV_per_angstrom": 0.117, "dopants": {"Li": {"effective_coordination_number": 2.88, "oxygen_bond_angstrom": 2.003, "share_of_its_oxygens_on_Si": 0.67, "share_of_its_oxygens_on_Hf": 0.5}, "Sc": {"effective_coordination_number": 5.05, "oxygen_bond_angstrom": 2.074, "share_of_its_oxygens_on_Si": 0.29, "share_of_its_oxygens_on_Hf": 0.76}}, "Si_O_Si_bridges": 43, "oxygens_on_one_Si": 10, "O_O_bonds": 0}, "structure_from_the_learned_potentials": {"cell_angstrom": [10.5, 10.5, 28.0], "elements": "O O O O Si Si O Si Si Si Si O O Si O O O O Si O O O Si O O O Si Si O Si Si Si Si O O O O Si O O O Si O Si O O O O Si O O O O O O Si Si O Si O O O O O Si O O O O Si O O Hf O O O O O O O O O O O O O O Hf O Hf O Hf O O Hf O O O O O Hf Hf O Hf O O O O O Hf O Hf Hf Hf O Hf O Hf O Hf O O O O O O Hf Hf Hf O Hf O O O Hf Hf Hf O O O O Hf Hf O O Li O O Li O O Sc Sc O Li O Sc Li Sc O", "tags": "1110011010111111010010010010010001010111011110111000001101001110101001011121111211222112221122121211212122222221122212121212111222121121211211121111111111111111", "positions_angstrom": [[9.188, 4.731, 12.121], [0.145, 6.523, 13.328], [0.746, 4.056, 13.753], [1.158, 9.436, 7.28], [10.282, 9.322, 8.086], [6.615, 7.02, 12.55], [5.647, 8.344, 12.507], [3.871, 9.848, 6.594], [5.937, 0.7, 14.769], [7.702, 5.45, 6.546], [3.776, 0.208, 9.48], [4.496, 9.877, 10.681], [1.173, 5.369, 11.278], [9.656, 7.787, 13.114], [8.648, 10.207, 11.769], [8.778, 2.23, 12.364], [6.388, 6.367, 6.347], [1.465, 2.982, 10.378], [8.786, 3.986, 8.939], [4.925, 8.612, 6.424], [10.248, 4.58, 9.227], [4.45, 1.598, 8.916], [5.206, 7.167, 7.108], [0.434, 0.748, 11.597], [5.641, 7.363, 8.672], [8.546, 9.056, 5.506], [4.239, 8.595, 11.708], [4.771, 2.083, 7.403], [7.656, 3.997, 5.812], [1.215, 4.484, 9.864], [1.164, 9.407, 5.668], [3.706, 4.853, 8.003], [9.131, 0.048, 5.91], [4.734, 5.024, 9.292], [3.899, 6.18, 7.067], [7.972, 3.516, 10.233], [9.299, 10.493, 7.539], [8.046, 3.574, 11.863], [9.61, 0.606, 14.16], [6.258, 6.186, 13.88], [9.624, 7.906, 7.626], [10.129, 9.916, 11.191], [2.956, 8.596, 12.66], [10.1, 9.948, 15.225], [6.964, 0.622, 13.494], [0.422, 7.996, 5.26], [4.419, 0.638, 14.21], [6.373, 6.279, 11.088], [5.222, 6.445, 9.952], [3.931, 3.467, 7.171], [6.352, 2.299, 7.27], [4.395, 0.877, 6.36], [0.125, 0.099, 5.203], [2.744, 9.601, 5.41], [3.61, 0.755, 17.233], [1.742, 1.596, 11.16], [9.46, 7.758, 5.99], [0.086, 8.576, 12.003], [7.792, 2.586, 6.617], [8.871, 6.288, 5.77], [6.59, 3.683, 12.522], [9.292, 10.063, 16.606], [8.188, 7.45, 12.585], [8.246, 1.367, 5.627], [8.466, 0.798, 12.99], [8.867, 2.793, 7.828], [2.633, 1.806, 12.469], [2.251, 5.004, 8.702], [7.91, 5.144, 8.152], [0.186, 5.05, 12.625], [3.472, 9.816, 8.182], [10.364, 9.477, 9.671], [1.982, 2.403, 17.608], [9.402, 2.136, 16.764], [1.571, 9.551, 22.794], [8.568, 7.586, 17.162], [6.091, 7.655, 17.066], [0.95, 8.05, 17.546], [0.518, 5.975, 18.836], [6.814, 6.053, 22.797], [5.809, 2.741, 18.54], [1.903, 2.265, 15.517], [1.886, 7.8, 20.978], [9.629, 9.556, 22.745], [9.625, 6.06, 22.752], [8.482, 2.678, 19.157], [3.242, 4.229, 17.102], [5.666, 0.803, 22.366], [4.416, 4.31, 20.784], [8.258, 6.056, 21.275], [3.21, 9.396, 19.149], [4.675, 7.77, 18.648], [4.416, 0.803, 20.779], [7.141, 4.305, 20.981], [7.257, 6.029, 17.542], [7.14, 0.804, 20.981], [8.499, 6.055, 19.206], [4.372, 6.063, 22.742], [3.485, 7.904, 16.974], [4.237, 3.851, 14.098], [5.67, 4.304, 22.369], [5.017, 0.896, 18.708], [7.14, 7.805, 20.984], [4.605, 4.321, 18.591], [1.889, 0.803, 20.977], [9.668, 0.804, 20.791], [9.628, 2.554, 22.746], [6.815, 9.555, 22.797], [1.886, 4.307, 20.972], [3.004, 9.552, 21.261], [4.373, 9.556, 22.734], [9.528, 0.996, 18.461], [2.298, 9.594, 17.374], [0.423, 0.802, 22.372], [9.667, 4.307, 20.792], [5.665, 7.804, 22.37], [0.792, 4.269, 16.95], [0.424, 4.303, 22.373], [2.197, 6.128, 15.364], [0.421, 7.802, 22.376], [0.99, 0.488, 17.93], [1.57, 6.049, 22.795], [8.77, 9.509, 19.076], [1.57, 2.556, 22.788], [5.791, 5.972, 18.948], [0.526, 2.608, 18.973], [6.192, 4.227, 14.5], [3.006, 6.054, 21.264], [8.256, 9.555, 21.273], [4.373, 2.555, 22.733], [9.916, 4.255, 18.686], [6.814, 2.554, 22.793], [6.055, 4.62, 16.638], [7.212, 0.823, 17.816], [8.258, 2.554, 21.272], [9.832, 7.666, 18.704], [3.005, 2.556, 21.259], [3.344, 2.561, 19.14], [8.652, 4.569, 17.138], [9.668, 7.801, 20.791], [5.811, 9.493, 18.767], [1.987, 6.15, 17.357], [7.358, 9.359, 17.291], [4.415, 7.803, 20.781], [8.14, 3.831, 14.778], [4.438, 2.539, 12.755], [2.344, 0.62, 10.044], [3.258, 6.108, 19.019], [1.812, 7.414, 11.556], [9.631, 8.556, 14.514], [6.236, 9.866, 15.655], [7.369, 2.762, 17.091], [2.503, 0.86, 14.262], [1.27, 9.936, 15.294], [5.169, 8.152, 15.523], [6.185, 2.133, 15.487], [9.893, 3.549, 15.493], [2.103, 7.61, 14.231], [2.562, 4.21, 14.991], [4.0, 7.256, 10.715]]}, "structure_after_r2SCAN": {"cell_angstrom": [10.5, 10.5, 28.0], "elements": "O O O O Si Si O Si Si Si Si O O Si O O O O Si O O O Si O O O Si Si O Si Si Si Si O O O O Si O O O Si O Si O O O O Si O O O O O O Si Si O Si O O O O O Si O O O O Si O O Hf O O O O O O O O O O O O O O Hf O Hf O Hf O O Hf O O O O O Hf Hf O Hf O O O O O Hf O Hf Hf Hf O Hf O Hf O Hf O O O O O O Hf Hf Hf O Hf O O O Hf Hf Hf O O O O Hf Hf O O Li O O Li O O Sc Sc O Li O Sc Li Sc O", "tags": "1110011010111111010010010010010001010111011110111000001101001110101001011121111211222112221122121211212122222221122212121212111222121121211211121111111111111111", "positions_angstrom": [[9.166, 4.786, 12.034], [0.051, 6.494, 13.338], [0.796, 4.065, 13.599], [1.158, 9.436, 7.28], [10.282, 9.322, 8.086], [6.641, 7.072, 12.512], [5.644, 8.374, 12.494], [3.871, 9.848, 6.594], [6.023, 0.753, 14.649], [7.702, 5.45, 6.546], [3.754, 0.228, 9.46], [4.48, 9.933, 10.668], [1.163, 5.44, 11.223], [9.665, 7.811, 13.077], [8.751, 10.272, 11.694], [8.908, 2.289, 12.266], [6.388, 6.367, 6.347], [1.326, 3.009, 10.356], [8.786, 3.986, 8.939], [4.925, 8.612, 6.424], [10.226, 4.637, 9.187], [4.45, 1.598, 8.916], [5.206, 7.167, 7.108], [0.625, 0.688, 11.687], [5.641, 7.363, 8.672], [8.546, 9.056, 5.506], [4.247, 8.653, 11.691], [4.771, 2.083, 7.403], [7.656, 3.997, 5.812], [1.182, 4.522, 9.835], [1.164, 9.407, 5.668], [3.706, 4.853, 8.003], [9.131, 0.048, 5.91], [4.719, 5.038, 9.302], [3.899, 6.18, 7.067], [7.949, 3.491, 10.194], [9.299, 10.493, 7.539], [8.075, 3.584, 11.812], [9.704, 0.661, 14.06], [6.358, 6.226, 13.846], [9.624, 7.906, 7.626], [10.238, 9.924, 11.192], [2.953, 8.728, 12.616], [10.276, 10.013, 15.081], [7.043, 0.761, 13.362], [0.422, 7.996, 5.26], [4.52, 0.53, 14.102], [6.372, 6.305, 11.071], [5.204, 6.467, 9.957], [3.931, 3.467, 7.171], [6.352, 2.299, 7.27], [4.395, 0.877, 6.36], [0.125, 0.099, 5.203], [2.744, 9.601, 5.41], [3.93, 0.874, 17.082], [1.796, 1.646, 11.078], [9.46, 7.758, 5.99], [0.137, 8.546, 11.966], [7.792, 2.586, 6.617], [8.871, 6.288, 5.77], [6.613, 3.673, 12.453], [9.562, 10.176, 16.502], [8.193, 7.554, 12.517], [8.246, 1.367, 5.627], [8.564, 0.868, 12.906], [8.867, 2.793, 7.828], [2.848, 1.92, 12.242], [2.251, 5.004, 8.702], [7.91, 5.144, 8.152], [0.166, 5.09, 12.541], [3.472, 9.816, 8.182], [10.432, 9.514, 9.658], [2.316, 2.508, 17.39], [9.64, 2.227, 16.581], [1.922, 9.675, 22.581], [8.835, 7.703, 16.991], [6.365, 7.743, 16.873], [1.255, 8.2, 17.369], [0.812, 6.082, 18.573], [7.164, 6.176, 22.584], [6.148, 2.902, 18.404], [2.188, 2.301, 15.31], [2.236, 7.924, 20.764], [9.979, 9.68, 22.531], [9.976, 6.184, 22.539], [8.809, 2.777, 18.941], [3.496, 4.37, 16.879], [6.016, 0.927, 22.152], [4.766, 4.434, 20.571], [8.608, 6.18, 21.062], [3.493, 9.463, 18.936], [4.968, 7.874, 18.442], [4.766, 0.927, 20.566], [7.492, 4.429, 20.768], [7.54, 6.14, 17.374], [7.491, 0.928, 20.768], [8.824, 6.161, 18.994], [4.722, 6.187, 22.529], [3.774, 8.022, 16.713], [4.316, 3.964, 13.917], [6.02, 4.428, 22.156], [5.379, 1.042, 18.508], [7.49, 7.928, 20.77], [4.903, 4.452, 18.367], [2.239, 0.927, 20.764], [10.018, 0.928, 20.578], [9.978, 2.678, 22.533], [7.165, 9.678, 22.584], [2.237, 4.431, 20.758], [3.354, 9.676, 21.048], [4.723, 9.679, 22.521], [9.88, 1.1, 18.27], [2.636, 9.721, 17.181], [0.774, 0.926, 22.159], [10.018, 4.431, 20.579], [6.016, 7.928, 22.156], [1.056, 4.339, 16.685], [0.774, 4.427, 22.16], [2.341, 6.265, 15.144], [0.772, 7.925, 22.162], [1.303, 0.608, 17.691], [1.92, 6.173, 22.582], [9.064, 9.642, 18.896], [1.921, 2.68, 22.575], [6.1, 6.101, 18.787], [0.858, 2.724, 18.749], [6.232, 4.249, 14.436], [3.357, 6.178, 21.051], [8.606, 9.678, 21.06], [4.724, 2.679, 22.52], [10.216, 4.355, 18.463], [7.165, 2.678, 22.58], [6.256, 4.726, 16.521], [7.385, 0.937, 17.596], [8.608, 2.678, 21.058], [10.134, 7.8, 18.492], [3.355, 2.68, 21.046], [3.674, 2.711, 18.92], [8.921, 4.687, 16.916], [10.019, 7.925, 20.578], [6.108, 9.588, 18.602], [2.271, 6.274, 17.139], [7.602, 9.464, 17.123], [4.766, 7.927, 20.568], [8.179, 3.739, 14.715], [4.605, 2.842, 12.418], [2.294, 0.689, 9.894], [3.568, 6.237, 18.793], [1.854, 7.444, 11.61], [9.686, 8.629, 14.445], [6.465, 9.941, 15.503], [7.606, 2.845, 16.872], [2.644, 0.905, 14.001], [1.434, 9.96, 15.048], [5.389, 8.217, 15.358], [6.178, 2.196, 15.383], [10.017, 3.67, 15.34], [2.275, 7.988, 14.316], [2.638, 4.312, 14.809], [3.996, 7.299, 10.718]]}, "run_times": ["melt and quench of 2 cells with the learned potential PET-MAD, 64 runs (160 atoms): 2,253 to 5,041 s each on 4 vCPUs (AMD EPYC, Intel Xeon).", "r²SCAN relaxation, 128 runs (160 atoms): 98 to 742 s each on 16 vCPUs (AMD EPYC, Intel Xeon).", "HSE06 single point, 4 runs (160 atoms): 437 to 565 s each on 16 vCPUs (AMD EPYC)."]}